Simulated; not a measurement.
{"formula": "PuPoO4", "space_group": "I4_1/amd", "property": "refractive index and optical absorption", "method": {"name": "r²SCAN by independent particles, moved to HSE06's gap, without excitons, local fields, phonons or spin–orbit coupling", "program": "dft", "known_error": "We have no test on magnets, and in our tests on 54 other crystals with direct gaps over 1.2 eV, it missed the refractive index measured below the gap by 3% on average."}, "notes": ["Spin–orbit coupling, which is left out, splits a partly filled f shell, and may change the gap and this spectrum markedly.", "The onsets share the error of HSE06's gap. We have no test on such magnets, and in our tests on four magnetic dioxides of actinides HSE06 missed the measured gap by 0.3 eV on average.", "The remaining notes are on the crystal's structure and ground state.", "Nearly all the compounds of Po from which the hull is built are copies of like elements' compounds, so a missing competing phase is likelier than usual.", "A partly filled 5f shell has several states in r²SCAN, and a calculation can end in one that is up to 0.1 eV per atom above the lowest, with another gap and another ranking of the magnetic orders.", "r²SCAN puts the filled 5f levels of plutonium too high and the empty ones too low, so the real gap may be much wider than r²SCAN's, as it was by 1.5 to 2 eV in our tests of three dioxides.", "With spin–orbit coupling a gap in r²SCAN is usually too narrow, so it needn't be nearer the real one than the gap without.", "r²SCAN can choose the wrong magnetic order, or give one to a crystal that really has none."], "caution": "Some of these results are doubtful; see the notes after them.", "structure": {"origin_choice": 2, "cell": {"a": 5.435, "c": 10.808}, "sites": [["Pu", "4a", 0, 0.75, 0.125], ["Po", "4b", 0, 0.25, 0.375], ["O", "16f", 0.2493, 0, 0]], "relaxed_in": "r²SCAN", "starting_structure": "a calculated one, made by putting other elements into a structure from the Materials Project or the Crystallography Open Database, with its cell estimated from like compounds, by learned potentials and a fit to DFT's volumes"}, "values": {"refractive_index_at_long_wavelengths": 2.43, "electronic_permittivity": 5.89, "refractive_index_at_589_nm": 2.52, "refractive_index_at_589_nm_by_polarisation": {"across c": 2.53, "along c": 2.51}, "birefringence_at_long_wavelengths": 0.025, "birefringence_at_589_nm": 0.027, "abbe_number": 18, "onset_of_direct_absorption_at_1_per_μm_eV": 2.78, "onset_above_band_gap_eV": 0.03, "onset_of_direct_absorption_at_10_per_μm_eV": 4.2, "direct_absorption_at_589_nm_per_μm": 0, "efficiency_of_an_ideal_solar_cell_0.5_μm_thick_by_direct_absorption_percent": 5.8}, "ground_state": {"method": "r²SCAN", "program": "dft", "energy_above_hull_meV_per_atom": 44, "magnetic_order": "antiferromagnetic"}, "notes_on_the_results": {"notes": ["Every transition is moved up by 1.62 eV, which makes the least direct gap 2.75 eV, as in HSE06. That is also its band gap.", "The transition across r²SCAN's least direct gap is forbidden or nearly so: its Kane energy 2|p|²/m is under 0.01 eV. No transition at that point up to 3.0 eV higher has a mean Kane energy of 1 eV.", "Some polarisation reaches 1 per μm at 2.75 eV, and at 3.06 eV all of them do, a spread of 0.31 eV. By axis, it is first reached at 2.76 eV across c and 2.93 eV along c. In between, the strongest absorption falls back to 0.48 per μm, at 2.89 eV.", "Up to 10 eV, the mean ε₂, smoothed by 0.1 eV, has peaks of 0.65 at 3.2 eV and 12 at 7.6 eV.", "Sunlight (AM1.5G) offers 3.5 mA/cm² above the band gap of 2.75 eV, of which a film 500 nm thick on a mirror, with no reflection at its front, absorbs 2.6. With only the radiative loss of a perfect absorber with that gap, a film's efficiency would be 5.8%. That is as uncertain as the absorption near the edge.", "The shift exceeds the gap that it corrects, so the strength of the absorption near the edge is uncertain. Where that absorption is strong, the index is uncertain too, even at long wavelengths. In a magnet one shift for all transitions is crude, and those within an ion's own shell, which colour many such crystals, are missing. Its magnetic order, with its orbitals, has less symmetry than the given structure, and so adds to any difference between polarisations. Domains, or warmth, would average that part out. With Pu and Po, spin–orbit coupling could lower the edge by anything from almost nothing to about 1.2 eV, and no value from this spectrum is corrected for that. If p, d or f levels of Pu and Po form a band edge, spin–orbit coupling mixes them, which can brighten a weak or forbidden transition, though not one that parity forbids, and can shrink the spread between polarisations. r²SCAN misplaces the f levels of Pu, so the transitions from or to them are unreliable.", "The order of its spins splits polarisations that the given structure makes alike, so the spread of the onsets is unsure, and the birefringence may owe something to that order.", "The remaining notes are on the crystal's structure and ground state.", "The ground state's moments on plutonium are the spins alone, without the orbital moments that spin–orbit coupling brings. The real moments on plutonium, and their order, may be quite different, or they may vanish.", "In its magnetic order, a distortion strains the crystal by up to 0.6% and shifts atoms by up to 0.02 Å, which is averaged out in the structure that is given."]}, "run_times": {"this_property": ["HSE06 single point with band energies, 2 runs (24 atoms, 24 k-points, bands at 5 k-points, spin-polarised): 8.6 to 11 min each on 16 vCPUs.", "PBEsol+U single point, 2 runs (24 atoms, 12 k-points, spin-polarised): 26 to 39 s each on 4 vCPUs.", "PBEsol+U search for the lowest filling of the orbitals (24 atoms, 12 k-points, spin-polarised, light settings): 4.6 min on 4 vCPUs (Intel Xeon).", "r²SCAN single point with independent-particle optics, 2 runs (24 atoms, 120 k-points, spin-polarised): 96 s (1 k-point for the optics, 79 empty bands) and 19 min (118 empty bands, k·p interpolation between the k-points) on 16 vCPUs.", "Together these used 11 vCPU-hours."]}}